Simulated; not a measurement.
{"formula": "Sr2Cu3InSn4", "space_group": "P-4m2", "property": "relaxed structure and formation energy", "method": {"name": "r²SCAN", "program": "dft", "known_error": "On alloys and other crystals with few anions or none in our tests, it missed measured formation enthalpies by 0.05 eV per atom and volumes by 1.5% on average. Its competing phases and elements may have used any of our builds. Put on one zero, their energies agreed within 0.13 meV per atom in nine of ten, but about one magnetic run in fifty ended in another state."}, "notes": ["A learned potential took the relaxation's first steps, and DFT finished it. No distortion of lower symmetry was looked for, except any that an order of spins or orbitals brings, so the crystal may be unstable against one.", "The values with spin–orbit coupling rest on a further run, with no atom moved. All the others leave it out.", "The hull is built from a list of measured and predicted phases of these elements, in the same method. Most of those were relaxed by a learned potential and then loosely by DFT, which in a few left the potential's cell as it was.", "In our tests the cohesive energies of 22 transition metals missed by 0.4 eV per atom on average, and a compound carries its elements' errors in proportion.", "The states at the Fermi level are averaged over about 0.1 eV.", "A label such as Cu1 counts that element's sites, in the structure's order.", "The formation energy is relative to fcc Sr (ferromagnetic in r²SCAN, unlike the real metal; the moments lower that metal by about 8 meV per Sr atom), fcc Cu, tetragonal In and grey Sn.", "Our list of phases has no other structure of this formula, so none was compared.", "r²SCAN puts grey tin, the reference for Sn, about 0.1 eV per atom too far below white tin, the metal (against the real difference in Mehl et al., arXiv:2010.07168). So a metal's formation energy can be about 0.1 eV too high for each Sn atom, as our fit to measured intermetallics also finds, with a wide scatter. That changes its energy above the hull only where elemental Sn is a competing phase."], "structure": {"cell": {"a": 4.503, "c": 11.616}, "sites": [["Sr", "2g", 0, 0.5, 0.2591], ["Cu", "1a", 0, 0, 0], ["Cu", "2g", 0, 0.5, 0.6294], ["In", "1b", 0.5, 0.5, 0], ["Sn", "1c", 0.5, 0.5, 0.5], ["Sn", "1d", 0, 0, 0.5], ["Sn", "2g", 0, 0.5, 0.8517]], "relaxed_in": "r²SCAN", "before_relaxation": {"source": "a calculated one from the Alexandria database", "space_group": "P-4m2", "cell": {"a": 4.582, "c": 11.565}, "sites": [["Sr", "2g", 0, 0.5, 0.2567], ["Cu", "1a", 0, 0, 0], ["Cu", "2g", 0, 0.5, 0.6277], ["In", "1b", 0.5, 0.5, 0], ["Sn", "1c", 0.5, 0.5, 0.5], ["Sn", "1d", 0, 0, 0.5], ["Sn", "2g", 0, 0.5, 0.8518]]}}, "values": {"formation_energy_eV_per_atom": -0.364, "energy_above_hull_meV_per_atom": 22, "cohesive_energy_eV_per_atom": 3.44, "band_gap_eV": 0.0, "states_at_fermi_level_per_eV_per_atom": 0.3, "unenhanced_sommerfeld_coefficient_mJ_per_K2_per_mol_of_atoms": 0.71, "density_g_per_cm3": 6.74, "volume_Å3_per_atom": 23.55, "magnetic_order": "none", "formation_energy_with_spin_orbit_eV_per_atom": -0.365, "band_gap_with_spin_orbit_eV": 0.0, "states_at_fermi_level_with_spin_orbit_per_eV_per_atom": 0.29, "dimensions_of_bonding": 3, "is_polar": false, "nearest_neighbours_Å": {"Cu–Sn": 2.58, "In–Sn": 2.83, "Sr–Sn": 3.43}, "neighbours": {"Sr": "8 Sn (4 at 3.43 and 4 at 3.59 Å), 6 Cu (4 at 3.44 and 2 at 3.76 Å) and 2 In at 3.76 Å", "Cu1": "4 Sn at 2.83 Å, 4 In at 3.18 Å and 4 Sr at 3.76 Å", "Cu2": "5 Sn (1 at 2.58 and 4 at 2.71 Å) and 4 Sr at 3.44 Å", "In": "4 Sn at 2.83 Å, 4 Cu at 3.18 Å and 4 Sr at 3.76 Å", "Sn1 and Sn2": "4 Cu at 2.71 Å, 4 Sn at 3.18 Å and 4 Sr at 3.59 Å [distorted cuboctahedron]", "Sn3": "3 Cu (1 at 2.58 and 2 at 2.83 Å), 2 In at 2.83 Å and 4 Sr at 3.43 Å"}, "lowest_mixture_of_other_formulas": [{"formula": "SrCuSn2", "space_group": "Cmcm", "share_of_atoms": 0.733, "formation_energy_eV_per_atom": -0.466, "structure_is_from": "the Materials Project"}, {"formula": "SrCu7In6", "space_group": "Cmcm", "share_of_atoms": 0.233, "formation_energy_eV_per_atom": -0.191, "structure_is_from": "the Materials Project"}, {"formula": "Sn", "share_of_atoms": 0.033}], "energy_above_that_mixture_meV_per_atom": 22}, "notes_on_the_results": {"notes": ["No lower state came from starting with parallel or opposed spins."]}, "run_times": {"relaxation_and_ground_state": ["The learned potential PET-MAD, first guess at the structure, which DFT may not use (10 atoms): 17 s on 4 vCPUs (AMD EPYC).", "r²SCAN single point, 10 runs: from 11 s (10 atoms, 128 k-points, light settings) to 33 s (20 atoms, 64 k-points, spin-polarised, light settings) on 4 vCPUs (AMD EPYC), summing to 3.9 min.", "r²SCAN single point (20 atoms, 64 k-points, spin-polarised, light settings): 18 s on 16 vCPUs (AMD EPYC).", "r²SCAN relaxation, 2 runs (10 atoms, 5 steps): 14 s (192 k-points) and 21 s (384 k-points) on 16 vCPUs (AMD EPYC).", "r²SCAN single point with band energies (10 atoms, 196 k-points, bands at 111 k-points): 18 s on 16 vCPUs (AMD EPYC).", "r²SCAN single point with density of states (10 atoms, 147 k-points, 1,176-point k-mesh for the density of states): 16 s on 16 vCPUs (AMD EPYC).", "r²SCAN+SOC single point with density of states (10 atoms, 147 k-points, 1,176-point k-mesh for the density of states): 52 s on 16 vCPUs (AMD EPYC).", "Together these used 54 vCPU-minutes."]}}